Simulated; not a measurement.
{"formula": "Sc1.8In0.2Ge2O7", "space_group": "C2/m", "property": "random alloy", "of": {"alloy": "(Sc1-xInx)2Ge2O7", "x": 0.1}, "method": {"name": "r²SCAN on a special quasirandom cell of 110 atoms, at 0 K and without the entropy of mixing; the gap is HSE06's without spin–orbit coupling, self-consistent on one k-point, plus what a dense mesh adds in the end members, and with degenerate band edges averaged", "program": "The DFT code, and icet 4.0 for the arrangement", "known_error": "In our tests on crystals other than halides to which it gave 4 to 6 eV, HSE06 missed 14 measured band gaps by 0.4 eV on average, nearly always too narrow, and 28 edges of absorption by as much, either way."}, "notes": ["In our tests two codes' mixing energies differed by up to 1.3 meV per atom, which here would be 0.08 eV in the interaction parameter.", "The cell holds only 2 In atoms, so it is a rough stand-in for a random alloy, above all for the bowing.", "The distances are means over each shared site's 6 nearest atoms.", "Coordinates of k are in the reciprocal axes of the conventional cell."], "caution": "Some of these results are doubtful; see the notes after them.", "structure": {"cell": {"a": 6.572, "b": 8.708, "c": 4.92, "beta": 102.51}, "sites": [[{"Sc": 0.9, "In": 0.1}, "4g", 0, 0.3089, 0], ["Ge", "4i", 0.236, 0, 0.405], ["O", "2c", 0, 0, 0.5], ["O", "4i", 0.4117, 0, 0.7298], ["O", "8j", 0.2382, 0.1667, 0.2061]], "relaxed_in": "r²SCAN", "starting_structure": "one between the relaxed Sc2Ge2O7 and In2Ge2O7, both begun in the structure of Sc2Ge2O7, which is a calculated one from the Open Quantum Materials Database"}, "values": {"band_gap_eV": 5.77, "band_gap_with_spin_orbit_eV": 5.77, "gap_type": null, "valence_top_at": "near k = (0.2, 0, 0.14)", "conduction_bottom_at": "Γ", "least_direct_gap_eV": 5.78, "bowing_at_this_x_eV": 3.6, "end_members_gaps_in_this_structure_eV": {"Sc2Ge2O7": 6.34, "In2Ge2O7": 3.86}, "mixing_energy_meV_per_atom": -0.1, "interaction_parameter_eV_per_shared_site": -0.008, "formation_energy_eV_per_atom": -2.669, "density_g_per_cm3": 4.36, "volume_Å3_per_atom": 12.49, "volume_above_vegards_law_percent": -0.2, "mean_nearest_neighbour_distances_Å": {"Sc–O": 2.13, "In–O": 2.19}}, "ground_state": {"method": "r²SCAN", "program": "dft", "energy_above_hull_meV_per_atom": 10}, "notes_on_the_results": {"notes": ["The direct and indirect gaps are too close to tell which is the smaller.", "The bowing is of the gap from near k = (0.2, 0, 0.14) to Γ, which is 6.34 eV in Sc2Ge2O7 and 3.96 in In2Ge2O7.", "Among measured and predicted phases the hull is of Sc2Ge2O7 (Fd-3m) and In2Ge2O7 (Fd-3m), and lies 10 meV per atom below the end members in this structure, from which the mixing energy is taken.", "The structure is the supercell's average, in Sc2Ge2O7's symmetry, and the atoms lie up to 0.29 Å from its sites. A learned potential took the relaxation's first steps, and DFT finished it.", "The formation energy is relative to hcp Sc (ferromagnetic in r²SCAN, unlike the real metal; the moments lower that metal by about 40 meV per Sc atom), tetragonal In, diamond Ge and O₂ molecules.", "The In₂Ge₂O₇ on the hull lies 4 meV per atom below a measured form, which is in space group C2/m (COD 8100988)."]}, "run_times": {"this_property": ["r²SCAN single point, 2 runs (11 atoms): 6 s (80 k-points, spin-polarised) and 10 s (270 k-points) on 4 vCPUs (AMD EPYC).", "r²SCAN relaxation (11 atoms, 80 k-points, 4 steps): 6 s on 4 vCPUs (AMD EPYC).", "r²SCAN single point with band energies (11 atoms, 80 k-points, bands at 147 k-points): 7 s on 16 vCPUs (AMD EPYC).", "r²SCAN single point with band energies (11 atoms, 80 k-points, bands at 31 k-points): 7 s on 4 vCPUs (AMD EPYC).", "The learned potential PET-MAD, first guess at the structure, which DFT may not use (11 atoms): 13 s on 4 vCPUs (AMD EPYC).", "r²SCAN single point, 5 runs (11 atoms): from 9 s (80 k-points) to 16 s (288 k-points) on 4 vCPUs (AMD EPYC), summing to 58 s.", "r²SCAN relaxation, 3 runs (11 atoms): from 8 s (48 k-points, 2 steps) to 13 s (60 k-points, 7 steps) on 4 vCPUs (AMD EPYC), summing to 30 s.", "r²SCAN relaxation (110 atoms, 2×2×2 k-mesh, 5 steps): 65 s on 16 vCPUs (AMD EPYC).", "r²SCAN single point with band energies, 4 runs (11 atoms): from 6 s (10 k-points, bands at 6 k-points) to 16 s (75 k-points, bands at 114 k-points) on 4 vCPUs (AMD EPYC), summing to 35 s.", "r²SCAN single point with band energies (110 atoms, 1 k-point, bands at 7 k-points): 26 s on 16 vCPUs (AMD EPYC).", "The learned potential PET-MAD, relaxations of the shaken end members, with the choice of their supercell (110 atoms): 2.4 min on 4 vCPUs (AMD EPYC).", "HSE06 single point with band energies, 4 runs (11 atoms, bands at 6 k-points): from 11 s (48 k-points) to 16 s (10 k-points) on 16 vCPUs (AMD EPYC), summing to 55 s.", "icet and the learned potential PET-MAD, search for a special quasirandom structure, and its relaxation to start DFT from (110 atoms): 38 s on 4 vCPUs (Intel Xeon).", "r²SCAN+SOC single point with band energies, 2 runs (11 atoms, 10 k-points, bands at 6 k-points): 12 to 13 s each on 4 vCPUs (AMD EPYC).", "HSE06 single point with unfolded bands (110 atoms, 1 k-point, bands at 6 k-points): 40 min on 16 vCPUs (AMD EPYC).", "Together these used 12 vCPU-hours.", "Its runs, timed or not, include those on its pure end members."]}}